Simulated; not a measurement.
{"formula": "AlBO3", "space_group": "Pnma", "property": "electric field gradients and quadrupole couplings", "method": {"name": "r²SCAN", "program": "dft", "known_error": "In our tests on 74 crystals, 83 quadrupole couplings of various elements lay typically 10% from the measured ones, and within 25% four times in five, though small ones can be far off."}, "notes": ["The gradients are for atoms at rest. Vzz is the tensor's principal value of largest size. A coupling is the size of eQVzz/h, for the isotope's tabulated quadrupole moment Q (Stone, IAEA, INDC(NDS)-0833, 2021). A site's number counts its element's sites in the structure's order.", "The remaining notes are on the crystal's structure and ground state.", "The gap in r²SCAN is typically 20 to 30% too narrow, by our tests."], "caution": "Some of these results are doubtful; see the notes after them.", "values": {"sites": {"Al": {"Vzz_1e21_V_per_m2": 1.51, "asymmetry": 0.69, "Vzz_axis": "towards a neighbouring O", "isotope": "27Al", "quadrupole_coupling_size_MHz": 5.34, "highest_NQR_line_MHz": 1.49}, "B": {"Vzz_1e21_V_per_m2": 3.11, "asymmetry": 0.1, "isotope": "11B", "quadrupole_coupling_size_MHz": 3.05, "highest_NQR_line_MHz": 1.53}, "O1": {"Vzz_1e21_V_per_m2": 5.52, "asymmetry": 0.84, "isotope": "17O", "quadrupole_coupling_size_MHz": 3.42, "highest_NQR_line_MHz": 0.927}, "O2": {"Vzz_1e21_V_per_m2": -10.7, "asymmetry": 0.2, "isotope": "17O", "quadrupole_coupling_size_MHz": 6.64, "highest_NQR_line_MHz": 1.98}}}, "structure": {"cell": {"a": 5.346, "b": 7.161, "c": 4.266}, "sites": [["Al", "4a", 0, 0, 0], ["B", "4c", 0.1298, 0.25, 0.4984], ["O", "4c", 0.0342, 0.25, 0.2006], ["O", "8d", 0.1885, 0.0868, 0.6552]], "relaxed_in": "r²SCAN", "starting_structure": "a calculated one from the Alexandria database"}, "ground_state": {"method": "r²SCAN", "program": "dft", "energy_above_hull_meV_per_atom": 49, "magnetic_order": "none"}, "notes_on_the_results": {"notes": ["By Löwdin's projections, Al's p orbital along the axis of Vzz holds 0.38 electrons, and the two across it 0.40 each on average. These counts move charge from anions to cations, so they compare only between sites with like neighbours, and to about 0.03 electron. In our tests an imbalance of under 0.2 electron followed the gradient poorly.", "Where the asymmetry is near 1, Vzz's sign and axis say little.", "The remaining notes are on the crystal's structure and ground state.", "Another structure of this formula, a measured one (COD 9011183) in space group R-3c, lies 48 meV per atom below the crystal."]}, "run_times": {"this_property": ["r²SCAN single point with electric field gradients (20 atoms, 240 k-points): 10 s on 4 vCPUs (AMD EPYC).", "r²SCAN single point (20 atoms, 240 k-points): 16 s on 4 vCPUs (AMD EPYC).", "Together these used 1.7 vCPU-minutes."]}}